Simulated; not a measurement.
{"formula": "Ga2Te2ICl", "space_group": "Cm", "property": "orbital make-up of the electronic states", "method": {"name": "r²SCAN+rVV10, with Löwdin's projections of the states", "program": "our DFT code", "known_error": "In our tests on 61 crystals, our DFT code and VASP agreed within 0.05 eV on a centre and 1 point on a share nine times in ten, but another choice of orbitals often changes a share by 10 to 60% of itself, and typically moves a centre by 0.1 eV, or by 0.3 for an early metal's d and 0.7 for a metal's p."}, "notes": ["Our DFT code projects the states on free atoms' orbitals, made orthogonal by Löwdin's method, and our own script averages over energy, so counts and shares are approximate.", "A shell's centre is the mean energy of the middle 80% of its filled states, over all its element's atoms, and its marks are the means around their 10% and 90% points. Its count includes its share of the bonds, so a formally empty shell has one too.", "Energies are from the valence-band top, and states are counted down to −17 eV. A shell may have gaps between its marks, so its centre is a mean and needn't be a level. Weight in a distant band can pull a mark far out, and the centre too.", "The shares of the highest filled and the lowest empty state are means over any states that are degenerate with them. Those within 0.3 eV can differ, since a flatter band nearby can outweigh that state.", "The rest of the states lies in shells that aren't named, such as most elements' outer s, or in no orbital, as between the atoms.", "These states are calculated without spin–orbit coupling, which would split I 5p and Te 5p.", "The remaining notes are on the crystal's structure and ground state.", "With spin–orbit coupling a gap in r²SCAN+rVV10 is usually too narrow, so it needn't be nearer the real one than the gap without."], "caution": "The crystal's structure or ground state is in some doubt; see the notes after the results.", "values": {"filled_shells": {"Ga 4s": {"electrons_per_atom": 1.1, "centre_eV": -6.81, "lower_mark_eV": -12.5, "upper_mark_eV": -4.1}, "Ga 4p": {"electrons_per_atom": 1.8, "centre_eV": null, "lower_mark_eV": null, "upper_mark_eV": -1.5}, "Te 5s": {"electrons_per_atom": 1.7, "centre_eV": -10.51, "lower_mark_eV": -12.0, "upper_mark_eV": -5.2}, "Te 5p": {"electrons_per_atom": 4.1, "centre_eV": -2.19, "lower_mark_eV": -5.3, "upper_mark_eV": -0.7}, "I 5p": {"electrons_per_atom": 5.2, "centre_eV": -1.68, "lower_mark_eV": -4.0, "upper_mark_eV": -0.5}, "Cl 3p": {"electrons_per_atom": 5.4, "centre_eV": -2.87, "lower_mark_eV": -5.1, "upper_mark_eV": -1.6}}, "shares_within_0.3_eV_of_the_valence_band_top_percent": {"I 5p": 60, "Te 5p": 36, "Ga 4p": 2, "Cl 3p": 1, "the rest": 1}, "shares_within_0.3_eV_of_the_conduction_band_bottom_percent": {"Ga 4s": 39, "Te 5p": 36, "Ga 4p": 13, "Te 5s": 4, "I 5p": 3, "Cl 3p": 1, "the rest": 4}, "shares_of_the_highest_filled_state_percent": {"I 5p": 59, "Te 5p": 38, "Ga 4p": 2, "the rest": 1}, "shares_of_the_lowest_empty_state_percent": {"Te 5p": 40, "Ga 4s": 40, "Ga 4p": 9, "Te 5s": 3, "I 5p": 3, "Cl 3p": 1, "the rest": 4}}, "structure": {"cell": {"a": 15.643, "b": 4.085, "c": 6.411, "beta": 92.84}, "sites": [["Ga", "2a", 0, 0, 0], ["Ga", "2a", 0.3338, 0, 0.0756], ["Te", "2a", 0.4912, 0, 0.2632], ["Te", "2a", 0.8415, 0, 0.8139], ["I", "2a", 0.1162, 0, 0.7454], ["Cl", "2a", 0.234, 0, 0.2972]], "relaxed_in": "r²SCAN+rVV10", "starting_structure": "a calculated one from the Open Quantum Materials Database"}, "ground_state": {"method": "r²SCAN+rVV10", "program": "our DFT code", "energy_above_hull_meV_per_atom": 52, "magnetic_order": "none"}, "notes_on_the_results": {"notes": ["Part of Ga 4p lies far down, among the s bands, which pull its lower mark down to −12.2 eV, and can pull its centre too, which comes out at −5.02 eV, so neither is given as a value.", "The remaining notes are on the crystal's structure and ground state.", "The crystal's relaxation moved far from the starting structure.", "At its size, the gap in r²SCAN+rVV10 is typically 20 to 40% too narrow, by our tests, and can be under half the real one."]}, "run_times": {"this_property": ["Our DFT code, r²SCAN+rVV10 single point with density of states (6 atoms, 196 k-points, 1,764-point k-mesh for the density of states): 62 s on 16 vCPUs (Intel Xeon)."]}}